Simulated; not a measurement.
{"formula": "GaAs", "space_group": "F-43m", "property": "point defect", "of": {"defect": "Ru on Ga's site"}, "method": {"name": "DD-RSH-CAM supercell at one k-point, with the atoms relaxed from where r²SCAN left them after a search in PBEsol, and corrected for its size, with r²SCAN's changes of energy in a larger supercell of 128 atoms", "program": "VASP 6.6.1, with our DFT code for the band gap and the permittivities, and pydefect 0.10.1 for the correction", "known_error": "Only four levels of V to Ni in semiconductors were checked, which were 0.5 eV from measured ones on average and up to 1.2; those tests had no larger supercell, no relaxation in the hybrid and no 4d or 5d guest. This method failed a later check on impurities of many sorts, though it would have passed without the cases in Ge. It missed 6 of 24 measured levels, and we allowed at most a fifth. With each missed one put at a band edge, it was off by 19% of the gap on average, and a guess of mid-gap by 28%. That leaves out 82 more, which it hadn't settled or hadn't been run for. Of the 17 in hosts other than Ge it missed 3, and was off by 14%, against that guess's 25%."}, "notes": ["VASP then relaxed the perfect cell and five of the defect's structures in DD-RSH-CAM, on the same lattice. The perfect cell's atoms hardly moved. The valence-band top is the perfect cell's highest level, moved by r²SCAN's step from its k-point to the true top, and the gap of 1.5 eV is DD-RSH-CAM's by our DFT code. DD-RSH-CAM's share of exact exchange falls from 100% at short range to 9% at long range, which is the inverse of the crystal's electronic permittivity, and is half way between at 0.4 Å.", "Where Ru has a partly filled d or f shell, its levels are less sure, since its starting structures and spins come from semilocal functionals, and a hybrid too can misplace such a shell.", "Each charge's spin was chosen at a k-point that splits degenerate levels, and in PBEsol unless another came close there, so a higher one may be the true one. Only the nearest neighbours are listed, so longer bonds may be left out."], "caution": "Some of these results are doubtful; see the notes after them.", "structure": {"cell": {"a": 5.666}, "sites": [["Ga", "4a", 0, 0, 0], ["As", "4c", 0.25, 0.25, 0.25]], "relaxed_in": "r²SCAN", "starting_structure": "a measured one from the Crystallography Open Database"}, "values": {"host_band_gap_eV": 1.53, "stable_charges": [1, 0, -1], "transition_levels": [{"charges": "+1/0", "above_valence_band_eV": 0.59, "below_conduction_band_eV": 0.94}, {"charges": "0/-1", "above_valence_band_eV": 1.21, "below_conduction_band_eV": 0.32}], "capture_of_a_carrier": {"charge_before": 1, "captures": "electron", "zero_phonon_line_eV": 0.94, "relaxation_energy_eV": 0.22, "mean_phonon_energy_meV": 21, "huang_rhys_factor": 10.1, "classical_barrier_to_nonradiative_capture_eV": 0.61, "emission_peak_if_radiative_eV": 0.73, "emission_width_at_300_K_eV": 0.26}}, "ground_state": {"method": "r²SCAN", "program": "our DFT code", "energy_above_hull_meV_per_atom": 0, "magnetic_order": "none"}, "notes_on_the_results": {"notes": ["Charges from +1 to −3 were calculated, in a supercell of 54 atoms whose images lie 12.0 Å apart. There, at one mean-value k-point, away from Γ, VASP relaxed 16 defect structures with PBEsol, and then, with r²SCAN, the best at each charge that the defect held. A relaxation stops, often at its first step in the second functional, once it is predicted to gain under 4 meV more in the first or 8 meV in the second, and that gain is counted. One that runs out of steps may have up to 50 meV left. The size correction (after Kumagai and Oba) uses a static permittivity of 13.6.", "With r²SCAN, VASP also relaxed the states that are stable or nearly so in a larger supercell, of 128 atoms whose images lie 16.0 Å apart, and corrected them likewise. That changed their energies by −0.12 eV at +1, +0.01 eV at 0, +0.11 eV at −1 and +0.13 eV at −2. DD-RSH-CAM wasn't run in that cell, and its energies at those charges are given the same changes. A still larger cell might move a level by up to as much again, either way.", "As the Fermi level rises through the gap, the defect's charge goes from +1 to 0, then −1. (+1/0) lies 0.59 eV above the valence-band top and 0.94 eV below the conduction-band bottom. (0/−1) lies 1.21 eV above the valence-band top and 0.32 eV below the conduction-band bottom.", "Counting from the valence-band top, the study from r²SCAN's energies, in HSE06's gap of 1.4 eV, has (+1/0) at 0.56 eV; (0/−1) at 1.07 eV. That puts (+1/0) 0.79 eV and (0/−1) 0.28 eV below HSE06's conduction-band bottom.", "At a charge of −1, it has 4 As at 2.36 Å, where Ga had 4 As at 2.45 Å, and lies 0.3 Å off the site. At a charge of 0, with one unpaired electron and 77% of the atoms' spin on one Ru, it has 4 As at 2.38 Å, where Ga had 4 As at 2.45 Å. At a charge of +1, it has 4 As at 2.36 Å, where Ga had 4 As at 2.45 Å.", "The defect's own relaxation in DD-RSH-CAM gained 0.01 eV at +1, 0.01 eV at 0, 0.01 eV at −1, 0.01 eV at −2 and 0.02 eV at −3.", "At a charge of +1 the defect can capture an electron from the conduction-band bottom, which frees 0.94 eV. The atoms then move, by 3.2 amu^½ Å in mass-weighted distance, and give 0.22 eV to phonons, so the emission peaks at 0.73 eV. Of that relaxation, 0.02 eV is the correction for the cell's size, mostly for the ions' polarisation beyond it. The motion and its forces are only those within the cell. By the forces that set off that motion, the phonons' mean energy is 21 meV, and so the Huang–Rhys factor is 10. That makes the band 0.16 eV wide at half its height in the cold, and 0.26 eV at 300 K. The two states' parabolas cross 0.61 eV up, which is the classical barrier to capture without light. Any error in DD-RSH-CAM's gap passes into these energies. Stiff modes rule the phonons' mean energy, so the Huang–Rhys factor is a lower bound. This isn't the light of a transition within Ru's own d or f shells, which wasn't calculated. This hybrid's light wasn't checked against measurement.", "The functionals r²SCAN, HSE06 and DD-RSH-CAM agree that this defect can turn positive (a donor level) or negative (an acceptor level), and that it is stable at a charge of +1, 0 and −1. A level counts here however deep it is, and needn't dope the crystal. Of the levels that can be compared, (+1/0) differs most: r²SCAN, HSE06 and DD-RSH-CAM put it 41%, 44% and 39% of the way up their gaps, and differ by 5% of the gap. These results aren't independent: each hybrid starts from r²SCAN's structures and spins and tries no other charge, and r²SCAN takes HSE06's band edges.", "Across a series of dopants on Ga's site in this crystal, r²SCAN, HSE06 and DD-RSH-CAM mostly agree on the trend of the levels that all three give as values. Among 19 dopants, 142 pairs of those levels have the same charges and lie at least 5% of the gap apart in some functional, and all three put 128 of these pairs in the same order. That leaves out any level that one of them doesn't settle, on which they may agree less. On whether a dopant can turn positive, negative, both or neither anywhere in the gap, they agree for 26 of the 29 whose stable charges all three give.", "The remaining notes are on the crystal's structure and ground state.", "At its size, the gap in r²SCAN is typically 20 to 40% too narrow, by our tests, and can be under half the real one."]}, "run_times": {"this_property": ["Our DFT code, r²SCAN DFPT permittivity and Born charges with their ground state (2 atoms, 8×8×8 k-mesh, further k-points of its own for the field's response): 8 s on 4 vCPUs (Intel Xeon).", "Our DFT code, RPA@r²SCAN dielectric matrix at one q-point with its ground state (2 atoms, 2×2×2 k-mesh, 408 empty bands, 150 eV screening cutoff): 3 s on 4 vCPUs (Intel Xeon).", "Our DFT code, DD-RSH-CAM single point (2 atoms, 7×7×7 k-mesh): 7 s on 16 vCPUs (Intel Xeon).", "Our DFT code, DD-RSH-CAM's screened stand-in single point with band energies (2 atoms, 7×7×7 k-mesh, bands at 1 k-point): 9 s on 16 vCPUs (Intel Xeon).", "Our DFT code, r²SCAN single point (2 atoms, 6×6×6 k-mesh): 3 s on 4 vCPUs (AMD EPYC).", "Our DFT code, HSE06 single point with band energies (2 atoms, 7×7×7 k-mesh, bands at 1 k-point): 8 s on 16 vCPUs (AMD EPYC).", "Our DFT code, r²SCAN single point with band energies (2 atoms, 7×7×7 k-mesh, bands at 4 k-points): 4 s on 4 vCPUs (AMD EPYC).", "Our DFT code, r²SCAN DFPT Γ-point phonons, permittivity and Born charges with their ground state (2 atoms, 8×8×8 k-mesh, further k-points of its own for the field's response): 16 s on 4 vCPUs (Intel Xeon).", "pydefect, finite-size charge corrections, 26 runs: 1 to 3 s each on 4 vCPUs (AMD EPYC), summing to 50 s.", "Its runs, timed or not, include those on the perfect crystal, and the semilocal search for the defect's structures."]}}